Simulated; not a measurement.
{"formula": "KBaInF6", "space_group": "P-31c", "property": "relaxed structure and formation energy", "method": {"name": "r²SCAN", "program": "dft", "known_error": "On oxides and halides in our tests, it missed measured formation enthalpies by 0.07 eV per atom and volumes by 1% on average. Its competing phases and elements may have used any of our builds. Put on one zero, their energies agreed within 0.13 meV per atom in nine of ten, but about one magnetic run in fifty ended in another state."}, "notes": ["A learned potential took the relaxation's first steps, and DFT finished it. No distortion of lower symmetry was looked for, except any that an order of spins or orbitals brings, so the crystal may be unstable against one.", "The hull is built from a list of measured and predicted phases of these elements, in the same method. Most of those were relaxed by a learned potential and then loosely by DFT, which in a few left the potential's cell as it was.", "The formation energy is relative to bcc K, bcc Ba, tetragonal In and F₂ molecules.", "Our list of phases has no other structure of this formula, so none was compared.", "The gap of a halide in r²SCAN is typically 25 to 35% too narrow, by our tests."], "values": {"formation_energy_eV_per_atom": -3.294, "energy_above_hull_meV_per_atom": 85, "cohesive_energy_eV_per_atom": 4.47, "band_gap_eV": 6.1, "gap_is_direct": false, "least_direct_gap_eV": 6.11, "density_g_per_cm3": 4.15, "volume_Å3_per_atom": 18.03, "magnetic_order": "none", "dimensions_of_bonding": 3, "is_polar": false, "nearest_neighbours_Å": {"In–F": 2.08, "Ba–F": 2.64, "K–F": 2.64}, "neighbours": {"K": "6 F at 2.64 Å", "Ba": "6 F at 2.64 Å", "In": "6 F at 2.08 Å [InF₆ octahedron, angles 85 to 95°]", "F": "1 In at 2.08 Å, 1 Ba at 2.64 Å and 1 K at 2.64 Å"}, "shortest_distances_of_other_pairs_Å": {"Ba–In": 3.77}, "lowest_mixture_of_other_formulas": [{"formula": "Ba3In2F12", "space_group": "P4/mbm", "share_of_atoms": 0.63, "formation_energy_eV_per_atom": -3.603, "structure_is_from": "the Materials Project"}, {"formula": "K3InF6", "space_group": "P2_1/c", "share_of_atoms": 0.37, "formation_energy_eV_per_atom": -2.995, "structure_is_from": "OQMD"}], "energy_above_that_mixture_meV_per_atom": 85}, "structure": {"cell": {"a": 6.526, "c": 8.8}, "sites": [["K", "2b", 0, 0, 0], ["Ba", "2c", "1/3", "2/3", 0.25], ["In", "2d", "2/3", "1/3", 0.25], ["F", "12i", 0.0614, 0.395, 0.6256]], "relaxed_in": "r²SCAN", "before_relaxation": {"source": "a calculated one from the Alexandria database", "space_group": "P-31c", "cell": {"a": 6.584, "c": 9.257}, "sites": [["K", "2b", 0, 0, 0], ["Ba", "2c", "1/3", "2/3", 0.25], ["In", "2d", "2/3", "1/3", 0.25], ["F", "12i", 0.0591, 0.3935, 0.6298]]}}, "notes_on_the_results": {"notes": ["Through its 6 F, Ba shares edges with 3 In. Through its 6 F, In shares edges with 3 Ba. That count leaves out K.", "No moments survive from a start with parallel spins.", "The band gap is indirect, from a point near k = (0.64, −0.31, 0.33) to Γ. The least direct gap lies at Γ. Here k is in the reciprocal axes of the conventional cell."]}, "run_times": {"relaxation_and_ground_state": ["The learned potential PET-MAD, first guess at the structure, which DFT may not use (18 atoms): 13 s on 4 vCPUs (Intel Xeon).", "r²SCAN single point, 2 runs (18 atoms): 18 s (48 k-points, spin-polarised) and 23 s (150 k-points) on 4 vCPUs (Intel Xeon).", "r²SCAN relaxation (18 atoms, 48 k-points, 6 steps): 8 s on 16 vCPUs (Intel Xeon).", "r²SCAN single point with band energies (18 atoms, 48 k-points, bands at 51 k-points): 9 s on 16 vCPUs (Intel Xeon).", "r²SCAN single point with band energies, 2 runs (18 atoms, 48 k-points): 13 s (bands at 12 k-points) and 18 s (bands at 28 k-points) on 4 vCPUs (Intel Xeon).", "Together these used 10 vCPU-minutes."]}}